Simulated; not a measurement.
{"step": "Al(iPr-amd)Cl2* → Al(iPr-amd)Cl* + Cl*", "abbreviations": {"iPr-amd": "N,N'-diisopropylacetamidinate, C8H17N2"}, "face": "θ-CuAl₂(001)", "about": "Part of a network of reactions for the thermal atomic layer deposition of CuAl2 on itself. The slab was cut from the crystal at rev-vdW-DF2's lattice (a = 6.044, c = 4.870 Å), and is 7.1 Å thick, with its lowest 55% of atoms held and Al outermost. In rev-vdW-DF2 it had the lowest surface energy of 29 endings of 9 low-index faces that aren't polar, each in its smallest cell, at chemical potentials midway between those of the film's equilibria with its two neighbouring solids. In rev-vdW-DF2's tests of this slab with Cl, CO and an adatom, a finer k-mesh than the energies' moved an energy of adsorption by up to 0.07 eV (5.8%), a wider cell (where the site was the same) by 0.02 eV (1.8%), and more held layers by 0.10 eV (8.0%), where the percentages are of those energies' mean size. The film is taken to be this form of the crystal, though it may grow in another, or be amorphous.", "method": "Plane-wave PAW DFT in our DFT code. rev-vdW-DF2 made the structures and vibrations, from starts that learned potentials proposed, and r²SCAN+rVV10, optB88-vdW and RPBE are single points on those structures. optB88-vdW is close kin to rev-vdW-DF2, so their agreement shows little, and RPBE has no dispersion, so it binds large fragments too weakly. A star marks what is adsorbed. Each fragment is alone in its cell on a clean face, where a film that grows is crowded and rough. Energies are electronic, with no zero-point energy unless they say so. The slab is Al80Cu30, with its lowest 60 atoms held, in a cell of 1.83 nm² by 25 Å, with a dipole correction. Its k-mesh is 2×2 shifted for structures and 3×3 for energies, which are extrapolated from a Gaussian smearing of 0.2 eV. Each energy had a search for lower electronic states. rev-vdW-DF2's also tested for a magnet, and the other methods have spin only where it found one. Wavenumbers are with the slab held still, so by the reduced mass the stretch of a bond to one of its atoms is too low, by up to about half where that atom is much the lighter. Reactants and products are each at their lowest found, and apart, from runs that aren't among those timed here. Free molecules and solids were relaxed in rev-vdW-DF2 too, in cells and meshes of their own, and each method has one cutoff for them and the slab. Atoms count as bonded within 1.22 times the sum of their covalent radii plus 0.1 Å, and hollows of different stacking aren't told apart.", "search": "The learned potential PET-MAD began 18 scans and 40 guesses with the bonds half made, and refined the lowest, which it also tried at 24 other places. Another learned potential climbed from 32 copies of the lowest tops. DFT tried 3 of the lowest paths, and a lower one may exist. Moves between sites and conformers are taken to be faster than the step. One calculator jumped between all these structures, which is the likely cause of any warning on its trajectory's energy.", "known_errors": ["Against 15 barriers of small molecules on Ru, Rh, Ir and NiAl, derived from measurements (three are those of functionals that match molecular beams, one of them RPBE), the mean absolute error was 0.41 eV (46% of the mean size) in rev-vdW-DF2, 0.50 (55%) in r²SCAN+rVV10, 0.35 (39%) in optB88-vdW and 0.16 (18%) in RPBE. On average rev-vdW-DF2 put the 7 from the gas 0.56 eV (77%) too low, the 5 splittings on the surface 0.29 eV (31%) too low and the 3 recombinations 0.28 eV (22%) too high. In rev-vdW-DF2, 29 differences between them of over 0.2 eV (0.87 on average) were 58% off, and 86% had the right sign. So rev-vdW-DF2 missed our pass mark (0.2 eV and 25%, with differences under 50% off and 85% right in sign). RPBE met it. Trends between faces are barely tested. No measured case had a halogen, a precursor or a large ligand, or was on Mo or a silicide.", "In all 26 whole reactions that were checked against tabulated enthalpies (of metal halides, carbonyls and RuO₄), all four methods put the way from the gaseous precursor to the film too far uphill, by a mean 1.6 to 1.9 eV a molecule (47% to 57% of the mean size). Their spread doesn't show this error, and how it's shared among the steps is unknown.", "A random 162 steps were searched again on PET-MAD alone, about three times as hard and from another seed. In rev-vdW-DF2 its top was over 0.1 eV lower (about 14% of a typical barrier) in 24, and that much higher in 11. Only 10 of the lower ones were converged saddles that lead to the products, and those were at most 0.5 eV lower.", "As a test of the program alone, VASP made r²SCAN+rVV10 single points on the same structures for 1099 steps of smaller fragments without spin. Its barriers differed from our DFT code's by a mean 0.004 eV (0.6% of their mean size), and by at most 0.03."], "outcome": "The top is a saddle that was converged on DFT's forces, with a negative curvature along its mode. DFT relaxations from its two sides gave the structures before and after it. Those could stop at 0.05 eV/Å, so either may be a shelf and no true minimum.", "top_above_the_reactants_eV": {"rev-vdW-DF2": 0.32, "r²SCAN+rVV10": 0.4, "optB88-vdW": 0.27, "RPBE": 0.22, "range": "0.18 eV, 60% of their mean size (0.13 eV without RPBE)"}, "top_above_the_free_molecule_eV": {"rev-vdW-DF2": -0.98, "r²SCAN+rVV10": -1.08, "optB88-vdW": -1.11, "RPBE": 1.29, "range": "2.40 eV, 215% of their mean size (0.13 eV without RPBE)", "signs": "differ, but only by RPBE's"}, "reaction_energy_eV": {"rev-vdW-DF2": -0.19, "r²SCAN+rVV10": 0.17, "optB88-vdW": -0.34, "RPBE": -0.55, "range": "0.72 eV, 230% of their mean size (0.51 eV without RPBE)", "signs": "differ"}, "rates": {"about": "By transition-state theory, at kT/h over the highest in free energy of the top and the two sides, with no tunnelling, diffusion or count of equivalent paths. Where two fragments meet, a constant is per site, and is to be multiplied by both coverages. The adsorbate's atoms vibrate harmonically on a rigid slab, with imaginary modes and those under 50 cm⁻¹ raised to that, which understates the entropy of what is loosely bound.", "°C": [200, 300, 400], "forward": {"rev-vdW-DF2_zero_point_change_to_the_top_eV": -0.02, "rev-vdW-DF2_prefactor_over_the_top_at_300_°C_per_s": "1.6e+13", "log10_rate_constant_per_s": {"rev-vdW-DF2": [10.0, 10.6, 11.0], "r²SCAN+rVV10": [9.2, 9.9, 10.4], "optB88-vdW": [10.5, 11.0, 11.4], "RPBE": [11.1, 11.5, 11.8], "range": [1.9, 1.6, 1.4], "range_without_RPBE": [1.3, 1.1, 1.0]}}, "backward": {"rev-vdW-DF2_zero_point_change_to_the_top_eV": 0.01, "rev-vdW-DF2_prefactor_over_the_top_at_300_°C_per_s": "1.1e+12", "log10_rate_constant_per_s": {"rev-vdW-DF2": [6.6, 7.5, 8.2], "r²SCAN+rVV10": [9.6, 10.0, 10.3], "optB88-vdW": [5.5, 6.6, 7.4], "RPBE": [3.7, 5.2, 6.2], "range": [5.9, 4.8, 4.1], "range_without_RPBE": [4.1, 3.4, 2.9]}}, "from_the_gas": {"about": "Of an ideal gas that is trapped at every collision, and then either leaves or takes this step, on 15 sites a nm².", "collisions_per_site_and_s_at_10_Pa": [5200.0, 4700.0, 4400.0], "log10_chance_per_collision": {"rev-vdW-DF2": [0.0, -0.2, -1.1], "r²SCAN+rVV10": [0.0, 0.0, -0.4], "optB88-vdW": [0.0, 0.0, -0.3], "RPBE": [-22.2, -19.8, -18.0], "range": [22.2, 19.8, 17.7], "range_without_RPBE": [0.0, 0.2, 0.8]}}}, "in_rev-vdW-DF2": {"apart": {"Al(iPr-amd)Cl2*": "Al to 4 Al and 1 Cu; C to 1 Al; N to 1 Al (×2); Cl to 1 Al (×2)", "Al(iPr-amd)Cl*": "Al to 2 Al; C to 1 Al; N to 1 Al (×2)", "Cl*": "Cl to 1 Al"}, "along_the_path": {"before": {"eV_against_the_top_on_the_structures_mesh": -0.22, "parting_Al1–Cl29_Å": 2.38, "bonded": "Al to 4 Al and 1 Cu; C to 1 Al; N to 1 Al (×2); Cl to 1 Al (×2)"}, "top": {"eV_against_the_top_on_the_structures_mesh": 0.0, "parting_Al1–Cl29_Å": 3.92, "bonded": "Al to 3 Al and 1 Cu; C to 1 Al; N to 1 Al (×2); Cl to 1 Al"}, "after": {"eV_against_the_top_on_the_structures_mesh": -0.3, "parting_Al1–Cl29_Å": 5.27, "bonded": "Al to 4 Al and 1 Cu; C to 1 Al; N to 1 Al (×2); Cl to 1 Al"}}, "at_the_top": {"bonds_to_the_slab_Å": {"Al1–Cu(s)": [2.47], "Al1–Al(s)": [2.72, 2.72, 3.15], "C6–Al(s)": [2.15], "N7–Al(s)": [1.98], "N18–Al(s)": [1.94], "Cl29–Al(s)": [2.28]}, "own_bonds_Å": {"Al1–C6": 2.48, "C2–C6": 1.52, "Al1–N7": 1.95, "C6–N7": 1.51, "N7–C8": 1.51, "C8–C10": 1.53, "C8–C14": 1.53, "Al1–N18": 1.99, "C6–N18": 1.55, "N18–C19": 1.5, "C19–C21": 1.53, "C19–C25": 1.52, "Al1–Cl30": 2.16}, "bader_charge_e": -1.99, "bader_charges_e": {"Al1": 2.11, "C2": 0.01, "C6": -0.08, "N7": -1.51, "C8": 0.31, "C10": 0.02, "C14": 0.01, "N18": -1.51, "C19": 0.32, "C21": 0.01, "C25": 0.01, "Cl29": -0.83, "Cl30": -0.82}, "work_function_eV": {"clean": 4.06, "with_it": 3.77}, "d_band_centre_of_the_bonded_atoms_when_clean_eV": -3.81, "largest_move_of_a_slab_atom_Å": 0.74, "wavenumbers_cm-1": "27i 57 64 78 80 88 92 115 120 135 148 157 185 193 207 216 225 232 243 269 281 289 299 314 351 360 373 418 422 450 482 505 570 625 701 718 733 828 846 895 899 918 921 928 950 1023 1056 1069 1097 1100 1111 1127 1149 1158 1292 1301 1316 1343 1345 1350 1355 1370 1371 1412 1415 1422 1429 1434 1441 1448 1448 1450 1457 2894 2920 2925 2932 2941 2950 2954 2987 2990 2994 2997 3008 3013 3015 3020 3021 3041", "structure_Å": "Al1 0.00 0.00 1.74; C2 3.56 1.14 2.69; H3 3.39 1.09 3.78; H4 4.39 0.46 2.45; H5 3.90 2.15 2.45; C6 2.35 0.77 1.83; N7 1.82 -0.64 2.00; C8 2.12 -1.51 3.19; H9 1.45 -2.38 3.01; C10 1.73 -0.93 4.56; H11 0.74 -0.46 4.55; H12 2.47 -0.21 4.92; H13 1.69 -1.75 5.29; C14 3.54 -2.07 3.24; H15 4.27 -1.33 3.62; H16 3.57 -2.93 3.92; H17 3.89 -2.41 2.25; N18 1.08 1.64 2.07; C19 1.01 2.45 3.33; H20 1.54 1.87 4.11; C21 1.67 3.82 3.20; H22 2.71 3.77 2.83; H23 1.10 4.45 2.50; H24 1.69 4.33 4.17; C25 -0.43 2.63 3.78; H26 -0.94 1.67 3.95; H27 -0.46 3.19 4.72; H28 -1.01 3.18 3.04; Cl29 -3.40 1.90 2.25; Cl30 -1.38 -1.02 3.05; Cu(s) -0.39 0.07 -0.70; Al(s) 0.53 2.25 0.31; Al(s) -1.98 -1.77 0.04; Al(s) 1.67 -1.53 0.23; Al(s) 3.27 0.97 -0.10; Al(s) -2.36 1.59 0.24"}}, "notes": ["Whatever has over nine atoms other than H is in a wider cell than the rest. Each energy is taken against its own cell's clean slab.", "In RPBE the reactant lies above the free molecule at this structure, so that method's rates here mean little.", "No barrier was sought between the gas and its adsorbed state."], "run_times": ["a search for a fragment's poses with the learned potential PET-MAD (140 atoms): 1,162 s on 16 vCPUs (Intel Xeon).", "a search for a step's saddles with the learned potential PET-MAD (140 atoms): 1,588 s on 16 vCPUs (AMD EPYC).", "rev-vdW-DF2 search for a saddle and its ends in our DFT code, with the learned potential PET-MAD choosing the steps (140 atoms): 1,387 s on 16 vCPUs (AMD EPYC).", "rev-vdW-DF2 relaxation of a slab in our DFT code (110 atoms): 31 s on 16 vCPUs (AMD EPYC).", "rev-vdW-DF2 single point on a slab in our DFT code, with a search for lower electronic states, 3 runs (110 to 140 atoms): 31 to 241 s each on 16 vCPUs (AMD EPYC).", "r²SCAN+rVV10 single point on a slab in our DFT code, with a search for lower electronic states, 2 runs (110 to 140 atoms): 165 to 237 s each on 16 vCPUs (AMD EPYC).", "optB88-vdW single point on a slab in our DFT code, with a search for lower electronic states, 2 runs (110 to 140 atoms): 66 to 103 s each on 16 vCPUs (AMD EPYC).", "RPBE single point on a slab in our DFT code, with a search for lower electronic states, 2 runs (110 to 140 atoms): 41 to 95 s each on 16 vCPUs (AMD EPYC, Intel Xeon).", "searches for saddles and their ends with a learned potential, and not DFT (140 atoms): 25 s on one shared H100.", "rev-vdW-DF2 force constants of an adsorbate by finite differences in our DFT code, 5 runs (140 atoms): 710 to 959 s each on 16 vCPUs (AMD EPYC, Intel Xeon)."]}